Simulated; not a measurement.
{"formula": "Ru2MnGa", "space_group": "Fm-3m", "property": "relaxed structure and ground state", "method": {"name": "BLYP", "program": "dft", "in_general": "The crystal is relaxed with density functional theory in a plane-wave PAW code, using BLYP, a GGA functional, with spin. DFT starts from a learned potential's guess (PET-MAD or PET-OMat) where that lies near the starting structure, and from the starting structure too where the guess goes far. A few collinear magnetic orders are tried wherever a moment survives, and the relaxation keeps the starting symmetry unless such an order lowers it. All this is at 0 K, for perfectly ordered crystals, without zero-point energy, spin–orbit coupling, a Hubbard U or long-range dispersion forces."}, "structure": {"cell": {"a": 6.08}, "sites": [["Ru", "8c", 0.25, 0.25, 0.25], ["Mn", "4a", 0, 0, 0], ["Ga", "4b", 0.5, 0.5, 0.5]], "relaxed_in": "BLYP", "starting_structure": "a calculated one from the Materials Cloud three-dimensional crystals database, as copied in the data set Massive Atomic Diversity", "before_relaxation": {"space_group": "Fm-3m", "cell": {"a": 5.913}, "sites": [["Ru", "8c", 0.25, 0.25, 0.25], ["Mn", "4a", 0, 0, 0], ["Ga", "4b", 0.5, 0.5, 0.5]]}}, "values": {"volume_Å3_per_atom": 14.05, "density_g_per_cm3": 9.66, "formation_energy_eV_per_atom": -0.181, "band_gap_eV": 0.0, "magnetic_order": "antiferromagnetic", "net_spin_moment_μB_per_formula_unit": 0.0, "largest_atomic_spin_moment_μB": 2.64}, "notes_on_the_results": {"notes": ["Relaxed Ru₂MnGa: space group Fm-3m, 4 atoms in the primitive cell, 14.05 Å³ per atom, 9.66 g/cm³", "Neighbours: Ru has 4 Ga at 2.63 Å, 4 Mn at 2.63 Å and 6 Ru at 3.04 Å. Mn has 8 Ru at 2.63 Å and 6 Ga at 3.04 Å. Ga has 8 Ru at 2.63 Å and 6 Mn at 3.04 Å.", "Formation energy: −0.181 eV per atom, from hcp Ru (space group P6_3/mmc), α-Mn (space group I-43m, taken as ferrimagnetic, unlike the real metal) and α-Ga (space group Cmce).", "Magnetism: antiferromagnetic, with no net moment. Spins are opposed in half of the Mn–Mn pairs at 4.30 Å and in all at 6.08 Å. The spins form alternating (111) layers, 3.5 Å apart. The moments within atomic spheres, whose radii are about 0.4 of each atom's shortest bond and so grow with it, are Ru ±0.03, Mn ±2.64 μB.", "This is the lowest state found from eight collinear starts. On the structure relaxed from parallel spins, rougher runs with fewer k-points give the states these energies in meV per Mn, by the share of Mn–Mn pairs that are opposed: this order (half at 4.30 Å and all at 6.08 Å), −35; 2/3 at 4.30 Å and 1/3 at 6.08 Å, −19.7; 2/3 at 4.30 Å and none at 6.08 Å, −17.0; parallel, 0. With each relaxed and with the full k-points, this state lies 36 meV per Mn below parallel spins. The list leaves out the state without moments, which lies at +961.", "Band gap (BLYP): none, so it is a metal. The density of states at the Fermi level, averaged over about 0.1 eV, is 0.42 per eV per atom."]}, "run_times": {"this_calculation": ["BLYP single point, 10 runs: from 5 s (8 atoms, 256 k-points, spin-polarised, light settings) to 31 s (16 atoms, 128 k-points, spin-polarised, light settings) on 4 vCPUs, summing to 2.3 min.", "BLYP relaxation, 2 runs (4 atoms, spin-polarised): 13 s (9×9×9 k-mesh, 5 steps) and 45 s (16×16×16 k-mesh, 4 steps) on 4 vCPUs (Intel Xeon).", "BLYP relaxation (8 atoms, 864 k-points, spin-polarised, 4 steps): 10 s on 16 vCPUs (Intel Xeon).", "BLYP single point (4 atoms, 8×8×8 k-mesh, spin-polarised, light settings): 9 s on 4 vCPUs (Intel Xeon).", "BLYP single point with band energies (8 atoms, 864 k-points, bands at 213 k-points, spin-polarised): 9 s on 16 vCPUs (AMD EPYC).", "Together these used 19 vCPU-minutes."]}}